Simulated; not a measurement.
{"film": "amorphous In–Ga–Zn oxide (In:Ga:Zn = 10:1:1)", "defect": "two H in an oxygen vacancy", "series": "Pairs of H in oxygen vacancies in amorphous In–Ga–Zn oxide (In:Ga:Zn = 10:1:1), from site to site", "method": "Plane-wave PAW DFT in our DFT code, at the one k-point (¼, ¼, ¼) and at the film's own fixed lattice. r²SCAN found the structures, with the middle of a smooth cutoff at 330 eV in the searches and then at 540 eV. HSE06, DD-PBE0 and HISS are single points at those structures, at 510 eV. DD-PBE0 has 1/ε∞ = 0.25 of exact exchange, by the film's calculated ε∞, and HISS is a double range-separated hybrid. An even number of electrons was relaxed without spin, and then tested for a lower magnetic state in r²SCAN, but in the hybrids only at saddles with a narrow gap. \"HSE06, relaxed\" is no single point, but has each structure converged again in HSE06. At each charge DFT relaxed starting structures about the site, and for a full shell that stayed there a learned potential proposed more. The lowest form at the site was taken, which needn't be the lowest in the cell. Where hops were searched, it then settled, step by step, into any lower minimum that it reaches with its electrons kept, either over less than 0.2 eV or, if that minimum is no hop away, by a way no higher than its lowest hop. Values are for the settled form unless they say otherwise. At charge 0 only forms with both H on metals were searched, and others may lie lower. At +2, which was searched less widely, the pair is H₂, or one H on metal with a hydroxyl near it. A formation energy has the Fermi level at the conduction edge, counts O from ½O₂ and H from ½H₂ at rest, and has Kumagai and Oba's correction for a charge's images. A level (q/q′) is the Fermi level at which those charges tie. Levels are counted from the same method's conduction edge in the perfect cell, with its atoms at rest, so a negative one is in the gap and a positive one in the band. That edge is at Γ, from a 2×2×2 mesh. Electrons that spread over more than a quarter of the atoms are the band's, and give no value. Atoms' shares and charges, lengths and harmonic wavenumbers are r²SCAN's. A free energy adds the ideal gas and three modes for each atom that comes or goes, and no other change in the film's vibrations or edges. To see whether the glass itself had relaxed, each full shell's form was undone, with any missing O put back in the best of up to 25 holes. A form one hop away wasn't, and may include such a gain. It's the end of one of the lowest few hops, and others may end lower. In, Ga and Zn count as bonded to O within 2.65, 2.35 and 2.5 Å, and to H within 2.45, 2.2 and 2.25. A bond to O is broken or made if it passes that by 0.15 Å on both sides. Coordinates are in Å from the O, the vacant site, the H or the middle of two H.", "film's_making": "The film is modelled by 7 cubic, periodic and stoichiometric cells of 177 atoms, with no surface and no hydrogen of their own. A learned potential cooled each from a melt, at 30 K/ps from 1,900 to 700 K, at no pressure. Most compositions were cooled more slowly, but those like this one then tend to crystallise. 1 more of this film's cells was dropped for beginning to crystallise. r²SCAN relaxed the cells to zero pressure, though a cube keeps a shear stress of about 1 GPa, and aged them: it put a vacancy (neutral, and +2) or a proton at each O, or a hydride beside each metal atom, relaxed, undid that and relaxed again, and kept any form that was over 0.04 eV lower with no O–O or metal–metal bond. A wider search can still find lower ones. A sputtered or ALD film isn't made so, and its structure may differ.", "known_errors": "At 34 sites r²SCAN's search was repeated with twice the effort and another seed. Of their 60 forms, 49 kept their energy within 0.05 eV. Seven came out lower, by up to 0.4 eV (about 30% of r²SCAN's gap), and four higher, by up to 0.75. Forms in five compositions were relaxed again in cells eight times as large, in r²SCAN at the lower cutoff and with no new search. Some bare vacancies then gave their electrons to the band, and fell by 0.4 to 1.5 eV (30% of r²SCAN's gap or more), so the small cell can hold forms that a film wouldn't. They were all three neutral ones whose filled level lay within 0.3 eV of the conduction edge, three of 13 from there to 0.7, and seven of nine at +1 within 0.6, but none of 13 deeper forms. With electrons kept at the defect, 39 levels moved by 0.05 eV (root mean square; 4% of that gap), and 81 formation energies by 0.06, but 20 others, in which more than five atoms move over 0.5 Å, by 0.18 (15%). At the same structures, 16 r²SCAN levels differed in VASP by 0.04 eV, and 40 formation energies by 0.07 (root mean squares; 3 and 5% of the gap). From each method's conduction edge, 29 levels lay on average 0.57 eV higher in r²SCAN than in the RPA with G₀W₀'s edge, and 0.40 higher in HSE06 (19 and 14% of G₀W₀'s gap). DD-PBE0's and HISS's differed from the RPA's by 2 and 5% of it (root mean squares), though their gaps are 17% wider.", "lab_check": "We found no measured thermodynamic level or formation energy of this defect in an amorphous film, so those and their trends with composition are unchecked. HSE06's gap of amorphous InGaZnO₄ is 21% under measured ones, and DD-PBE0's and HISS's are 8 to 9% over.", "cell": {"atoms": "In60 Ga6 Zn6 O105", "side_Å": 13.31, "film's_density_g/cm³": 6.57}, "site": "cell 2, site 77 (In2GaZn), an O that was chosen at random, apart from its cell's others", "that_O_in_the_perfect_film": {"its_metals_(and_how_many_O_each_has)": "Zn at 1.97 Å (4 O), In at 2.13 Å (6 O), Ga at 2.15 Å (5 O), In at 2.21 Å (5 O)", "Bader_charge_e": -1.29, "electron's_potential_energy_over_the_mean_at_O_eV": 0.16, "atoms_within_3.5_Å_xyz": "O 0.00 0.00 0.00; Zn -0.39 -1.20 1.52; In 0.86 0.22 -1.93; Ga 1.82 0.56 0.99; In -0.91 2.01 0.13; O 0.65 1.97 1.54; O 2.21 -1.33 0.98; O 2.46 1.15 -0.69; O 0.21 2.33 -1.77; O -2.31 -0.90 1.98; O -2.41 -1.78 -1.11; O -2.80 1.47 0.72; O -0.63 -3.10 0.92; O 1.99 -1.57 -2.18; O -0.90 0.34 -3.21; O 0.67 -0.93 3.27"}, "cell's_gap_eV": {"r²SCAN": 1.1, "HSE06": 2.11, "DD-PBE0": 2.8, "HISS": 3.0, "HSE06, relaxed": 2.17}, "calculated_static_permittivity_in_the_correction": 14.6, "charges": [{"charge": "+2", "starting_structures": "31", "hydrogen_is": "one H on metal and a hydroxyl", "hydrogen": [{"nearest_O_Å": 2.709, "its_metals": "In at 1.89 Å (5 O), In at 2.24 Å (4 O)", "other_H_Å": 3.265, "Bader_charge_e": -0.47}, {"nearest_O_Å": 0.994, "next_O_Å": 1.68, "between_those_O_Å": 2.67, "nearest_O's_metals": "Zn at 1.98 Å (5 O), Zn at 2.11 Å (4 O), In at 2.28 Å (5 O)", "other_H_Å": 3.265, "Bader_charge_e": 0.61}], "from_the_chosen_site_Å": 1.96, "film's_change": {"furthest_move": "In by 0.74 Å", "move_over_0.5_Å": "1 In", "bonds_broken": "2 In–O", "bonds_made": "1 In–O and 1 Zn–O"}, "H's_wavenumbers_cm⁻¹": [3117, 1233, 1098, 964, 760, 663], "formation_energy_eV": {"r²SCAN": 1.41, "HSE06": 1.44, "DD-PBE0": 2.04, "HISS": 2.28, "HSE06, relaxed": 1.48}, "of_which_the_images'_correction_in_r²SCAN_eV": 0.36, "to_add_for_a_free_energy_eV": {"for its O, against 0.2 bar of O₂": {"100 °C": -0.39}, "for its H, against 0.05 bar of H₂": {"100 °C": 0.72}, "note": "Those two gases can't be in equilibrium together. In H₂, water sets a far lower potential for O, which wasn't calculated."}}, {"charge": "+1", "starting_structures": "2, of which 2 gave electrons to the conduction band", "no_form": "r²SCAN found none here, and the hybrids weren't tried."}, {"charge": "0", "starting_structures": "39", "hydrogen_is": "two H on metals", "hydrogen": [{"nearest_O_Å": 2.548, "its_metals": "In at 1.89 Å (4 O), In at 1.93 Å (5 O)", "other_H_Å": 2.068, "Bader_charge_e": -0.43}, {"nearest_O_Å": 2.397, "its_metals": "Zn at 1.61 Å (3 O), Ga at 1.75 Å (4 O)", "other_H_Å": 2.068, "Bader_charge_e": -0.46}], "from_the_chosen_site_Å": 0.19, "film's_change": {"furthest_move": "O by 0.52 Å", "move_over_0.5_Å": "1 O"}, "atoms_within_3.5_Å_xyz": "H -0.60 0.44 -0.72; H 0.60 -0.44 0.72; In 0.93 0.41 -1.90; Zn -0.27 -1.17 1.86; In -0.88 2.12 0.09; Ga 1.97 0.55 1.16; O 0.66 1.95 1.50; O 2.48 1.17 -0.56; O -2.23 -1.65 -0.97; O -2.18 -0.81 2.11; O 0.36 2.56 -1.81; O 2.05 -1.42 -2.01; O -0.52 -3.03 1.08; O -2.72 1.58 0.86; O 2.81 -1.19 1.26; O -0.81 0.50 -3.26", "H's_wavenumbers_cm⁻¹": [1672, 1255, 1186, 1083, 777, 681], "formation_energy_eV": {"r²SCAN": 4.18, "HSE06": 4.02, "DD-PBE0": 4.02, "HISS": 4.19, "HSE06, relaxed": 4.01}, "to_add_for_a_free_energy_eV": {"for its O, against 0.2 bar of O₂": {"100 °C": -0.39}, "for its H, against 0.05 bar of H₂": {"100 °C": 0.65, "250 °C": 0.89}, "note": "Those two gases can't be in equilibrium together. In H₂, water sets a far lower potential for O, which wasn't calculated."}}], "level_(+2/0)_from_the_conduction_edge_eV": {"r²SCAN": 1.38, "HSE06": 1.29, "DD-PBE0": 0.99, "HISS": 0.95, "HSE06, relaxed": 1.27}, "stable_charge_at_the_conduction_edge,_before_any_hop": {"r²SCAN": "+2", "HSE06": "+2", "DD-PBE0": "+2", "HISS": "+2", "HSE06, relaxed": "+2"}, "those_methods_agree_on_it": true, "formation_energy_of_this_site's_vacancy_with_no_H,_before_any_settling_elsewhere,_by_charge_eV": {"+2": {"r²SCAN": 2.27, "HSE06": 2.36, "DD-PBE0": 2.98, "HISS": 3.37, "HSE06, relaxed": 2.4}}, "energy_of_filling_it_from_H₂,_for_each_H,_with_electrons_at_the_conduction_edge_eV": {"from charge +2 to 0": {"r²SCAN": 0.95, "HSE06": 0.83, "DD-PBE0": 0.52, "HISS": 0.41, "HSE06, relaxed": 0.81}}, "repeats": [{"method": "Exact exchange with RPA correlation in our DFT code, on r²SCAN's orbitals, with a screening cutoff of 200 eV and at the same k-point and structures. The program warns of so coarse a mesh, but in one InGaZnO₄ cell a 2×2×2 one moved a level and two barriers by under 0.01 eV (about 1% of a barrier). The gap and the edge are G₀W₀'s, on r²SCAN, with a 2×2×2 mesh and a screening cutoff of 100 eV, and the images' correction is r²SCAN's.", "cell's_gap_eV": 2.29, "level_(+2/0)_from_the_conduction_edge_eV": 0.91}], "note_on_the_runs": "A run of rough relaxations has up to four, with the time of all and the steps of the longest.", "run_times": ["rough r²SCAN relaxations of a search, in our DFT code, 23 runs (177 to 178 atoms): 32 to 683 s each on 8 vCPUs (AMD EPYC, Intel Xeon).", "relaxations with a learned potential, and not DFT, 2 runs (178 atoms): 7 s each on one shared H100.", "r²SCAN relaxation and single point, in our DFT code, 3 runs (177 to 178 atoms): 305 to 323 s each on 8 vCPUs (AMD EPYC, Intel Xeon).", "single points in HSE06, DD-PBE0, HISS, with the search for lower states, in our DFT code, 3 runs (177 to 178 atoms): 40 to 55 s each on one H200.", "HSE06 relaxation and single point, in our DFT code, 3 runs (177 to 178 atoms): 22 to 27 s each on one H200.", "r²SCAN force constants by finite differences, in our DFT code, 3 runs (177 to 178 atoms): 409 to 983 s each on 8 vCPUs (AMD EPYC).", "the molecule O₂ in each method, in our DFT code (2 atoms): 82 s on one H200.", "the molecule H₂ in each method, in our DFT code (2 atoms): 65 s on one H200.", "single point with r²SCAN, then GW, in our DFT code (177 atoms): 41 s on one H200.", "single point with r²SCAN, then the RPA, in our DFT code, 2 runs (178 atoms): 105 s each on one H200.", "single points in r²SCAN, HSE06, DD-PBE0, HISS, with the search for lower states, in our DFT code (177 atoms): 156 s on one H200.", "single points in HSE06, with the search for lower states, in our DFT code (177 atoms): 43 s on one H200."]}